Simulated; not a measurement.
{"formula": "FeAlO3", "space_group": "Pna2_1", "property": "piezoelectric response", "method": {"name": "r²SCAN+U (U = 2.5 eV on Fe), from the Berry phases and stresses of strained cells, the Born charges and the vibrations at Γ, at 0 K, with those charges from Berry phases, and with the electronic permittivity in HSE06, in its magnetic order", "program": "dft", "known_error": "In our tests of r²SCAN on three crystals like wurtzite, d₃₃ was 2 to 20% from the measured one, and a soft crystal's coefficients, or those whose electrons' and atoms' parts largely cancel, can be much further off; none of those tests was on a magnet."}, "notes": ["Perturbation theory here doesn't take r²SCAN with spin, so the electronic permittivity, on which k² and g rest in part, is HSE06's. In our tests HSE06's electronic permittivity was 5% below the measured one in MnO, and 7 to 25% below PBEsol+U's in four oxides.", "The coefficients are the independent ones of one domain, in Voigt's notation, with x along a and y in the plane of a and b. e is for a held strain, and d for a free crystal.", "The remaining notes are on the crystal's structure and ground state.", "In our tests on oxides, the gap in r²SCAN with a U missed measured ones by 0.5 eV on average, and was about as often too wide as too narrow.", "r²SCAN+U can choose the wrong magnetic order, or give one to a crystal that really has none."], "values": {"largest_longitudinal_e_C_per_m2": 0.46, "largest_longitudinal_d_pC_per_N": 2.3, "largest_shear_d_pC_per_N": 3.9, "size_of_hydrostatic_d_pC_per_N": 0.5, "largest_longitudinal_g_mV_m_per_N": 19.0, "largest_thickness_coupling_k2_percent": 0.6, "largest_shear_thickness_coupling_k2_percent": 0.8, "largest_clamped_film_e31f_C_per_m2": 0.43, "largest_harvesting_figure_GPa": 1.5, "e_C_per_m2": {"e15": -0.3, "e24": -0.17, "e31": 0.0, "e32": 0.22, "e33": -0.46}, "d_pC_per_N": {"d15": -3.9, "d24": -1.8, "d31": 0.2, "d32": 1.6, "d33": -2.3}, "elastic_constants_GPa": {"C11": 338, "C12": 145, "C13": 132, "C22": 320, "C23": 144, "C33": 309, "C44": 92.7, "C55": 75.3, "C66": 110}}, "structure": {"cell": {"a": 4.976, "b": 8.562, "c": 9.287}, "sites": [["Fe", "4a", 0.1662, 0.0317, 0], ["Fe", "4a", 0.1843, 0.3498, 0.2189], ["Al", "4a", 0.1674, 0.345, 0.7964], ["Al", "4a", 0.181, 0.663, 0.9941], ["O", "4a", -0.0007, 0.1751, 0.8555], ["O", "4a", 0.0008, 0.5103, 0.8701], ["O", "4a", 0.0134, 0.8208, 0.8823], ["O", "4a", 0.1466, 0.3334, 0.6041], ["O", "4a", 0.1639, 0.6687, 0.6272], ["O", "4a", 0.1648, 0.0062, 0.5995]], "relaxed_in": "r²SCAN+U (U = 2.5 eV on Fe)", "starting_structure": "a calculated one from the Materials Project"}, "ground_state": {"method": "r²SCAN+U", "program": "dft", "energy_above_hull_meV_per_atom": 21, "magnetic_order": "ferrimagnetic"}, "notes_on_the_results": {"notes": ["The longitudinal e is largest in size along c, at −0.46 C/m². Of that, +0.02 comes from the electrons with the atoms held, and −0.48 from the atoms' shifts, to which the vibration at 249 cm⁻¹ (86% O and 11% Fe, by kinetic energy) gives −0.28.", "A plate's most nearly longitudinal thickness vibration has a coupling k² of up to 0.6%, with the plate's normal along c. Along it, the static permittivity with the cell held is 13.7, and the stiffness against stretching is 309 GPa. A shear thickness vibration's k² is up to 0.8%, with the normal along a. Its motion is along (x, y, z) = (0.00, 0.00, 1.00), with an e of 0.30 C/m² in size and a stiffness at zero field of 75.3 GPa. The static permittivity along that normal is 15.6.", "In a film that its substrate holds in the plane, the transverse coefficient e₃₁,f, which is the charge on its faces for a stretch in the plane, is up to 0.43 C/m² in size, with the film's normal along c. With that normal, e₃₁,f is +0.43 C/m² for a stretch along (x, y, z) = (0.00, 1.00, 0.00), against +0.20 for one across that. Of the +0.43, +0.02 comes from the electrons with the atoms held, and +0.41 from the atoms' shifts. The harvesting figure e₃₁,f²/ε is up to 1.5 GPa, with the normal along c, where the film's relative permittivity is 13.8.", "In size, the largest longitudinal d is 2.3 pC/N, along (x, y, z) = (0.33, 0.00, 0.94). The largest voltage coefficient g of a plate with electrodes on its faces, which is d over the free crystal's permittivity, both along its normal, is 19.0 mV m/N, along c. The largest shear coefficient of any cut is 3.9 pC/N in size, with the field along a, and the shear in a plane that contains the field. The hydrostatic coefficient, which is the polarisation that an equal pressure on all sides gives, is 0.5 pC/N in size. For a field along the polar axis, in whichever sense gives the larger result, the least of the three principal strain coefficients is −1.6 pC/N.", "For comparison, the crystal was relaxed again and calculated wholly in PBEsol, with a U of 3.5 eV on Fe. Its volume there is the same. That gives a largest longitudinal e of 0.48 C/m² and d of 2.8 pC/N. That relaxation, and any run in PBEsol with phonons or Berry phases, count in this record's times, but not in its values.", "The remaining notes are on the crystal's structure and ground state.", "Its opposed Fe moments are equal, as in an antiferromagnet, and it counts as ferrimagnetic only because no symmetry relates their sites."]}, "run_times": {"this_property": ["r²SCAN+U finite-difference Γ-point phonons with their ground state (40 atoms, 54 k-points, spin-polarised): 47 min on 16 vCPUs (AMD EPYC).", "r²SCAN+U single point with Berry-phase polarisation, 68 runs (40 atoms, spin-polarised): from 2.4 min (45 k-points) to 8.1 min (96 k-points) on 16 vCPUs (AMD EPYC), summing to 6.3 h.", "HSE06 single point (40 atoms, 12 k-points, spin-polarised): 79 s on 16 vCPUs (AMD EPYC).", "HSE06 DFPT permittivity and Born charges with their ground state (40 atoms, 12 k-points, spin-polarised): 23 min on 32 vCPUs (AMD EPYC).", "PBEsol+U single point (40 atoms, 24 k-points, spin-polarised): 43 s on 4 vCPUs (AMD EPYC).", "PBEsol+U single point (40 atoms, 108 k-points, spin-polarised): 44 s on 16 vCPUs (AMD EPYC).", "PBEsol+U relaxation (40 atoms, 24 k-points, spin-polarised, 5 steps): 24 s on 16 vCPUs (AMD EPYC).", "PBEsol+U single point with band energies, 2 runs (40 atoms, 108 k-points, spin-polarised): 50 s (bands at 11 k-points) and 87 s (bands at 56 k-points) on 16 vCPUs (AMD EPYC).", "PBEsol+U DFPT Γ-point phonons, permittivity and Born charges with their ground state (40 atoms, 54 k-points, 96-point k-mesh for the field's response in a reduced basis, spin-polarised): 2.4 h on 16 vCPUs (AMD EPYC).", "PBEsol+U single point with Berry-phase polarisation, 7 runs (40 atoms, 45 k-points, spin-polarised): 1.9 to 2.9 min each on 16 vCPUs (AMD EPYC), summing to 18 min.", "Together these used 171 vCPU-hours."]}}